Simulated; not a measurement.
{"material": "amorphous Ge₂₆P₁₄Si₇Te₅₃", "family": "selector and phase-change alloys", "design": {"base": "Te", "second": "Ge", "second_percent": 26, "third": "Si", "third_percent": 7, "fourth": "P", "fourth_percent": 14}, "nominal_atomic_percent": {"Ge": 26.0, "P": 14.0, "Si": 7.0, "Te": 53.0}, "method": "A learned potential (a NEP) cooled 6 melts of about 100 atoms (starting temperature 1200 K) at 0.7 K/ps, under 0.3 GPa, and another, PET-MAD, annealed them. r²SCAN+rVV10 then relaxed each glass's atoms and volume at 0 K. The melts were cooled under a load, which was chosen to bring six trial glasses near their measured densities. So fast a quench leaves more disorder than a real glass has, and the composition may really crystallise or unmix. The cells were relaxed in r²SCAN+rVV10 at one k-point, without spin, first by VASP and then more tightly by our DFT code, which moved a cell's atoms by up to 0.10 Å. The density, the neighbours, the spectrum and HSE06's levels are our DFT code's, of the cells as it left them. The moduli, the formation energy and any dielectric constant are VASP's, of the cells as VASP had left them. A cell counts as relaxed if no force is over 0.15 eV/Å. A learned potential proposes how the ions follow a strain or a field, and directions in which it slides are pinned. That can leave one cell's modulus a fifth too high. The moduli are Voigt's averages, an upper bound. Neighbours are counted within 0.4 Å of the sum of their covalent radii but not across four-membered rings, and their means are over the atoms. The mean bond length averages each kind of bond's median. The formation energy is from the elements' crystals and molecules, whose runs had their own cutoff and k-meshes, with no correction. The electrons' responses are plain r²SCAN's. The spectrum is our DFT code's, of independent electrons on a 2×2×2 mesh, with the empty bands raised by HSE06's shift. Tauc's line is fitted where α is 100,000 to 400,000 per cm. The index is at 1550 nm, from that spectrum alone. The index leaves out the defects' absorption, below the Tauc gap or under 0.25 eV in r²SCAN. A nearly gapless cell's index can be a fifth from the others'. In plain r²SCAN the mean gap of the cells is 0.49 eV at Γ, but 0.33 eV on the spectrum's mesh, so a gap at Γ can overstate a cell's band gap.", "check_against_measurements": {"summary": "Against measurements on chalcogenide films and glasses, this method's mean error, and its root-mean-square error in a change, were: density 3% low and 4% (32 cases, and 1 with no value); Young's modulus 14% low and 20% (32 cases); index 7% high and 11% (18 cases); dielectric constant κ 4% high and 24% (8 cases, and 2 with no value); Tauc gap 22% low and 29% (27 cases). Over amorphous materials of all sorts, they were 1% high and 2% for 50 bond lengths, and 1% high and 13% for 53 coordination numbers. Between like materials the Tauc gap did no better than predicting no change. There were too few cases to judge dielectric constant κ. No formation energy or thermal conductivity was compared. The check didn't have our DFT code's relaxation, spectra and levels, so the errors with those are untested.", "properties": {"density": {"bar": "met", "least_change_taken_as_resolved": "10%"}, "Young's modulus": {"bar": "missed, with an error in a change of 20%, against a bar of 13% and 44% for predicting no change", "least_change_taken_as_resolved": "22%"}, "refractive index": {"bar": "missed, with an error in a change of 11%, against a bar of 3.5% and 22% for predicting no change", "least_change_taken_as_resolved": "13%"}, "mean bond length": {"bar": "missed, with an error in a change of 2.7% among films, against a bar of 2% and 22% for predicting no change", "least_change_taken_as_resolved": "4%"}, "mean coordination number": {"bar": "missed, with an error in a change of 13% (15% among films), against a bar of 10% and 69% for predicting no change", "least_change_taken_as_resolved": "17%"}}, "failed": {"Tauc gap, between like materials": "an error in a change of 29%, against a bar of 9% and 24% for predicting no change"}}, "density_g_per_cm3": {"mean": 4.941, "standard_error": 0.033, "cells": 6}, "youngs_modulus_gpa": null, "refractive_index": {"mean": 4.148, "standard_error": 0.082, "cells": 6}, "static_dielectric_constant": {"mean": 23.789, "standard_error": 0.968, "cells": 4}, "tauc_gap_ev": {"mean": 0.61, "standard_error": 0.054, "cells": 6}, "mean_coordination": {"mean": 2.85, "standard_error": 0.024, "cells": 6}, "mean_bond_length_angstrom": {"mean": 2.588, "standard_error": 0.008, "cells": 6}, "formation_energy_ev_per_atom": {"mean": 0.057, "standard_error": 0.004, "cells": 6}, "reuss_lower_bound_on_youngs_modulus_gpa": null, "neighbours": {"Ge": {"Ge": {"number": 0.205, "median_distance_angstrom": 2.523}, "P": {"number": 0.301, "median_distance_angstrom": 2.428}, "Te": {"number": 3.038, "median_distance_angstrom": 2.683}}, "P": {"Ge": {"number": 0.56, "median_distance_angstrom": 2.428}, "P": {"number": 1.31, "median_distance_angstrom": 2.222}, "Si": {"number": 0.893, "median_distance_angstrom": 2.274}, "Te": {"number": 0.429, "median_distance_angstrom": 2.515}}, "Si": {"Ge": {"number": 0.024, "median_distance_angstrom": 2.44}, "P": {"number": 1.786, "median_distance_angstrom": 2.274}, "Si": {"number": 0.048, "median_distance_angstrom": 2.321}, "Te": {"number": 2.143, "median_distance_angstrom": 2.521}}, "Te": {"Ge": {"number": 1.491, "median_distance_angstrom": 2.683}, "P": {"number": 0.113, "median_distance_angstrom": 2.515}, "Si": {"number": 0.283, "median_distance_angstrom": 2.521}, "Te": {"number": 0.377, "median_distance_angstrom": 2.862}}}, "spectrum": {"note": "Near and below the gap it includes the defect states that so fast a quench leaves. There one cell's transition can dominate, and so coarse a mesh can exaggerate it. Points that those lowest transitions dominate are left out.", "photon_energy_ev": [0.1, 1.1, 1.6, 2.1, 2.6, 3.1, 3.6], "epsilon_2": [0.0, 5.148, 9.52, 11.875, 12.704, 13.021, 13.215]}, "each_cells_hse06_gap_between_levels_at_gamma_ev": [0.838, 0.64, 0.82, 0.687, 0.392, 1.005], "hse06_shift_of_the_spectrum_ev": 0.312, "each_cells_refractive_index": [4.172, 4.238, 4.09, 4.406, 4.226, 3.806], "notes_on_the_results": {"why_null": "Values of youngs_modulus_gpa and reuss_lower_bound_on_youngs_modulus_gpa that aren't known to be sound are left out.", "remarks": ["HSE06's highest filled and lowest empty levels at Γ may be a defect's.", "HSE06's shift is how much further apart it puts the six levels on each side of the gap, on average, than r²SCAN does.", "Tauc's line is fitted to the cells' mean r²SCAN spectrum of independent electrons, raised by HSE06's shift, where α is 100,000 to 400,000 cm⁻¹.", "The cells that have a spectrum have a mean density of 4.941 g/cm³.", "These cells' mean spectrum absorbs at the index's wavelength (α is about 30,000 cm⁻¹), so that figure is the real part."]}, "run_times": ["melt and quench on a learned NEP in LAMMPS, and an anneal on PET-MAD-S 1.6, 6 runs (100 atoms): 821 to 854 s each on 4 vCPUs (AMD EPYC).", "r²SCAN+rVV10 relaxation in our DFT code, 6 runs (100 atoms): 65 to 229 s each on 8 vCPUs (AMD EPYC, Intel Xeon).", "r²SCAN optical spectrum and HSE06 levels in our DFT code, 6 runs (100 atoms): 110 to 357 s each on 16 vCPUs (AMD EPYC, Intel Xeon)."]}